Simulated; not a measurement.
{"formula": "In4Te3", "space_group": "Pnnm", "property": "relaxed structure and ground state", "method": {"name": "vdW-DF-cx", "program": "VASP 6.6.1", "in_general": "The crystal is relaxed with density functional theory in VASP, a plane-wave PAW code, using vdW-DF-cx, a nonlocal van der Waals functional, with spin. DFT starts from a learned potential's guess (PET-MAD or PET-OMat) where that lies near the starting structure, and from the starting structure too where the guess goes far. A few collinear magnetic orders are tried wherever a moment survives, and the relaxation keeps the starting symmetry unless such an order lowers it. All this is at 0 K, for perfectly ordered crystals, without zero-point energy, spin–orbit coupling or a Hubbard U. VASP gives the energies, forces and stresses, and our own optimiser moves the atoms and the cell, with the stress corrected for the finite cutoff.", "caveats": ["Spin–orbit coupling, which is left out, may narrow or close this gap. In our tests on 257 tellurides, pooled over methods from PBE and r²SCAN to hybrids and G₀W₀, it took 0.2 eV off the gap in the median, and up to 0.6."]}, "values": {"volume_Å3_per_atom": 31.45, "density_g_per_cm3": 6.35, "formation_energy_eV_per_atom": -0.248, "band_gap_eV": 0.09, "least_direct_gap_eV": 0.09, "magnetic_order": "none"}, "structure": {"cell": {"a": 12.744, "b": 15.411, "c": 4.484}, "sites": [["In", "4g", 0.0237, 0.1816, 0], ["In", "4g", 0.1028, 0.4278, 0], ["In", "4g", 0.1476, 0.0321, 0], ["In", "4g", 0.1571, 0.7135, 0], ["Te", "4g", 0.3526, 0.4159, 0], ["Te", "4g", 0.3643, 0.0925, 0], ["Te", "4g", 0.3666, 0.7755, 0]], "relaxed_in": "vdW-DF-cx", "starting_structure": "a measured one from the Crystallography Open Database", "before_relaxation": {"space_group": "Pnnm", "cell": {"a": 12.756, "b": 15.63, "c": 4.441}, "sites": [["In", "4g", 0.0248, 0.1831, 0], ["In", "4g", 0.1019, 0.4276, 0], ["In", "4g", 0.1459, 0.036, 0], ["In", "4g", 0.1551, 0.7154, 0], ["Te", "4g", 0.3519, 0.4223, 0], ["Te", "4g", 0.3605, 0.0965, 0], ["Te", "4g", 0.3626, 0.7739, 0]]}}, "measured": ["Measured at an unlisted temperature: a = 12.756 Å, b = 15.630 Å and c = 4.441 Å (Hogg and Sutherland, Acta Crystallographica B 29, 2483, 1973; COD 2106339). The relaxed volume is 0.5% smaller. In the measured cell, the relaxed fractional coordinates put every atom within 0.10 Å of its measured place."], "notes_on_the_results": {"notes": ["Relaxed In₄Te₃: space group Pnnm, 28 atoms in the primitive cell, 31.45 Å³ per atom, 6.35 g/cm³", "Neighbours: In1 has 2 In at 2.79 and 2.81 Å and 4 Te (2 at 3.01 and 2 at 3.47 Å) [InTe₄, all to one side, with angles of 81, 91, 96 and 169°]. In2 has 7 Te at 3.19 to 3.79 Å and 1 In at 3.44 Å. In3 and In4 have 1 In at 2.79 to 2.81 Å and 3 Te at 2.84 to 2.93 Å [InTe₃, with angles of 100, 102, 103 and 108°]. Te1 has 5 In (2 at 2.87, 1 at 3.19 and 2 at 3.47 Å). Te2 has 7 In (3 at 2.91 to 2.93 and 4 at 3.41 to 3.79 Å). Te3 has 5 In (1 at 2.84, 2 at 3.01 and 2 at 3.27 Å).", "DFT ends in this structure both from the starting structure and from a learned potential's guess.", "Formation energy: −0.248 eV per atom, from tetragonal In (space group I4/mmm) and trigonal Te (space group P3_121).", "Magnetism: no moments survive from a start with parallel spins.", "Band gap (vdW-DF-cx): 0.09 eV, direct, at a point near k = (0.01, 0.08, 0). Spin–orbit coupling, which is left out, may narrow or close this gap. In our tests on 257 tellurides, pooled over methods from PBE and r²SCAN to hybrids and G₀W₀, it took 0.2 eV off the gap in the median, and up to 0.6. Here k is in the reciprocal axes of the conventional cell."]}, "run_times": {"this_calculation": ["The learned potential PET-MAD, first guess at the structure, which DFT may not use (28 atoms): 17 s on 4 vCPUs (AMD EPYC).", "VASP, vdW-DF-cx single point, 2 runs (28 atoms, 6 k-points, spin-polarised, light settings): 3.2 min each on 32 vCPUs (AMD EPYC).", "The learned potential PET-OMat, finite-difference Hessian to precondition DFT's relaxation, 3 runs (28 atoms): 14 to 20 s each on 4 vCPUs (AMD EPYC), summing to 49 s.", "VASP, vdW-DF-cx relaxation, 3 runs (28 atoms): from 12 min (6 k-points, 4 steps) to 47 min (24 k-points, 8 steps) on 32 vCPUs, summing to 85 min.", "VASP, vdW-DF-cx single point with band energies (28 atoms, 24 k-points, bands at 179 k-points): 58 min on 32 vCPUs (AMD EPYC).", "Together these used 80 vCPU-hours."]}}